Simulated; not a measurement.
{"film": "amorphous In–Ga–Zn oxide (In:Ga:Zn = 1:1:4)", "defect": "one added H", "method": "Plane-wave PAW DFT in VASP 6.6.1, with the potentials In_d, Ga_d_GW, Zn, O and H, at 450 eV, in a periodic amorphous cell of about 72 metal atoms, made self-consistent at the one k-point (¼, ¼, ¼). Each run begins with a rough one in PBEsol, which in a charged cell gives a BRMIX warning, as it starts from neutral atoms. Every run is a single point at a structure that r²SCAN relaxed in our DFT code, in a cell that a learned potential had quenched. A defect's structure is a minimum from a search about one site. It needn't be the lowest there, nor its charge the stable one. The cell has one defect for about 100 O, and a uniform background cancels any charge. Its O are matched to the perfect film's by the least movement, which also names any vacant site, and a distance from the defect is from the nearest of that site and its H. r²SCAN and LAK are meta-GGAs, and HSE06 is a screened hybrid. A quadrupole coupling, as NMR sees it, is C_Q = eQV_zz/h, where V_zz is the largest principal value in size of the electric field gradient at the nucleus, with the atoms at rest and no spin. η is that tensor's asymmetry, from 0 to 1, and near 1 the sign of C_Q means little. Q is 2.85783 for ²H, −25.58 for ¹⁷O, 772 for ¹¹⁵In, 107 for ⁷¹Ga and 122 for ⁶⁷Zn, in mb (Pyykkö, Mol. Phys. 116, 1328, 2018), the last good to 8%. The cores are frozen, so their polarisation is left out. The atoms described are any H, any hydroxyl's O, the nearest metal to any H on metal and, where electrons are trapped, the nearby metal or pair of metals whose spheres gain most s electrons in r²SCAN. Beside an H, those must also match the metals that hold the electrons in our DFT code. If that leaves no O or no metal, the most changed one is added, which is that within 4 Å whose 1s level the defect moves most, up or down. In, Ga and Zn count as bonded to O within 2.65, 2.35 and 2.5 Å, and to H within 2.45, 2.2 and 2.25, and H to O within 1.3.", "film's_making": "The film is modelled by 6 cubic, periodic and stoichiometric cells of 156 atoms, with no surface and no hydrogen of their own. A learned potential cooled each from a melt, at 10 K/ps from 1,900 to 700 K, at no pressure. 2 more of this film's cells were dropped for beginning to crystallise. r²SCAN relaxed the cells to zero pressure, though a cube keeps a shear stress of about 1 GPa, and aged them: it put a vacancy (neutral, and +2) or a proton at each O, or a hydride beside each metal atom, relaxed, undid that and relaxed again, and kept any form that was over 0.04 eV lower with no O–O or metal–metal bond. A wider search can still find lower ones. A sputtered or ALD film isn't made so, and its structure may differ.", "known_errors": "Against PySCF's r²SCAN with all electrons in 11 small molecules, the gradients at In, Ga and Zn were on average 10 to 12% too small with the usual potentials, and 2 to 4% with semicore ones, which free the next s and p shells. With either they were about 4% too small at O, and 3% too large at H. In four cells of amorphous InGaZnO₄, semicore potentials raised In's by 10%, Ga's by 9% and Zn's by 4%. No value here is corrected for that. In five defects' cells with the usual potentials, a cutoff of 600 eV or four k-points moved an element's in r²SCAN by under 1% on average. No larger cell was tried, and no second code has repeated a film.", "lab_check": "Against seven measured couplings of Zn, Ga and O in crystalline oxides and hydroxides, r²SCAN's median miss was 20%, which misses our bar of 15%, LAK's 20% and HSE06's 18%. r²SCAN's were 20 to 26% too small at three Ga, 43% at the one Zn, and up to 17% too large at three O. With semicore potentials, which we tried afterwards, its median miss was 18%. We found none at In or H, or in a film.", "series": "Quadrupole couplings: added H atoms in amorphous In–Ga–Zn oxide (In:Ga:Zn = 1:1:4)", "cell": {"name": "cell 5, site 79", "atoms_with_no_defect": "In12 Ga12 Zn48 O84", "side_Å": 12.55, "film's_density_g/cm³": 5.7}, "charge": "−1", "hydrogen_is": "a hydroxyl", "atoms_within_4_Å_of_the_defect_or_described_below,_by_their_numbers_in_this_cell,_xyz_in_Å": "H 156: 0.00 0.00 0.00; O 109: -0.96 0.05 -0.09; Zn 31: -1.70 1.42 1.22; Zn 52: -1.56 -1.04 -1.89; Zn 42: -2.17 -1.48 0.85; O 143: -0.23 -1.93 1.99; Zn 44: 0.51 -2.72 0.32; O 133: 2.18 -1.86 -0.09; O 134: -1.12 -2.58 -0.66; Ga 14: 0.72 -0.62 2.80; O 125: -1.05 2.77 -0.08; O 137: -0.90 0.42 -2.96; Zn 27: -1.25 2.10 -1.96; In 9: 1.57 1.86 2.40; O 79: -2.86 0.00 2.00; Zn 60: 3.24 -0.88 1.23; O 136: -3.37 -1.11 -1.06; Zn 43: 2.47 -2.05 -2.04; Zn 56: 0.86 0.59 -3.68; O 117: 2.19 3.20 0.87", "about_this_form": ["A wider search in r²SCAN has since found a lower form at this site and charge.", "Its H is bonded as at charge +1, and metals nearby trap the two further electrons. Except in Ga-rich films with no In, such forms nearly always lie over their site's form at +1 in HSE06, even with the Fermi level at the conduction edge."], "nuclei": [{"nucleus": "²H of atom 156", "is": "a hydroxyl's H", "neighbours_(and_how_many_O_each_metal_has)": "nearest O at 0.964 and 2.78 Å; its O has Zn at 2.04 Å (4 O), Zn at 2.16 Å (6 O), Zn at 2.19 Å (4 O)", "C_Q_MHz": {"r²SCAN": 0.312, "LAK": 0.313, "HSE06": 0.314}, "η": {"r²SCAN": 0.03, "LAK": 0.03, "HSE06": 0.03}}, {"nucleus": "¹⁷O of atom 109", "is": "a hydroxyl's O", "neighbours_(and_how_many_O_each_metal_has)": "Zn at 2.04 Å (4 O), Zn at 2.16 Å (6 O), Zn at 2.19 Å (4 O); H at 0.964 Å", "from_the_defect_Å": 0.96, "in_the_perfect_film": "Ga at 1.86 Å (4 O), Zn at 2.01 Å (4 O), In at 2.03 Å (4 O)", "moved_from_there_Å": 2.46, "in_the_perfect_film_in_r²SCAN": {"C_Q_MHz": 4.56, "η": 0.46}, "C_Q_MHz": {"r²SCAN": -7.74, "LAK": -8.04, "HSE06": -7.75}, "η": {"r²SCAN": 0.45, "LAK": 0.41, "HSE06": 0.46}}, {"nucleus": "¹¹⁵In of atom 9", "is": "a metal with a share of the trapped electrons", "neighbours": "O at 2.13, 2.13 and 2.18 Å; nearest metal Ga at 2.65 Å", "from_the_defect_Å": 3.42, "in_the_perfect_film": "O at 2.03, 2.05, 2.09 and 2.10 Å; nearest metal Zn at 2.99 Å", "moved_from_there_Å": 0.37, "s_electrons_gained_in_r²SCAN": 0.14, "in_the_perfect_film_in_r²SCAN": {"C_Q_MHz": -183, "η": 0.51}, "C_Q_MHz": {"r²SCAN": -302, "LAK": -317, "HSE06": -324}, "η": {"r²SCAN": 0.08, "LAK": 0.07, "HSE06": 0.07}}, {"nucleus": "⁷¹Ga of atom 14", "is": "a metal with a share of the trapped electrons", "neighbours": "O at 1.81, 1.84 and 1.87 Å; nearest metal In at 2.65 Å", "from_the_defect_Å": 2.96, "in_the_perfect_film": "O at 1.79, 1.84, 1.86 and 1.86 Å; nearest metal Zn at 3.05 Å", "moved_from_there_Å": 0.16, "s_electrons_gained_in_r²SCAN": 0.05, "in_the_perfect_film_in_r²SCAN": {"C_Q_MHz": -14.6, "η": 0.16}, "C_Q_MHz": {"r²SCAN": 16.5, "LAK": 15.6, "HSE06": 17.3}, "η": {"r²SCAN": 0.72, "LAK": 0.8, "HSE06": 0.71}}], "other_atoms_within_4_Å": {"columns": "the atom (and its neighbours), its distance from the defect in Å, C_Q in MHz in the perfect film in r²SCAN, the same here in r²SCAN, LAK and HSE06, and η here in r²SCAN", "rows": ["Zn 31 (4 O) 2.53 -20.5 47.8 48.8 47.9 0.19", "Zn 52 (4 O, was 5 O) 2.67 -20.9 -26.0 -26.4 -27.3 0.53", "Zn 42 (6 O, was 5 O) 2.76 28.4 21.9 22.4 22.2 0.16", "O 143 (GaZn3) 2.78 3.70 3.46 3.24 3.55 0.89", "Zn 44 (4 O) 2.78 -21.7 -20.4 -20.6 -21.0 0.95", "O 133 (InZn3) 2.87 -2.03 -2.00 -1.85 -2.04 0.47", "O 134 (GaZn3) 2.89 -2.68 -2.35 -2.20 -2.48 0.89", "O 125 (InZn3) 2.97 2.66 3.19 3.09 3.23 0.33", "O 137 (Zn4) 3.12 -2.28 -2.24 -2.18 -2.25 0.32", "Zn 27 (4 O) 3.14 -11.1 -13.2 -13.4 -13.6 0.93", "O 79 (Zn4, was Zn3) 3.49 3.64 -1.20 -1.15 -1.27 0.70", "Zn 60 (4 O) 3.58 23.8 23.3 23.8 23.7 0.63", "O 136 (GaZn3) 3.70 -2.98 -2.68 -2.59 -2.73 0.86", "Zn 43 (5 O) 3.80 28.9 27.0 27.7 27.3 0.55", "Zn 56 (4 O) 3.82 17.5 16.1 16.5 16.7 0.86", "O 117 (In2Zn2) 3.97 2.89 3.42 3.13 3.64 0.90"]}, "run_times": ["r²SCAN ground state, with core levels and field gradients, in VASP, 2 runs (156 to 157 atoms): 515 to 602 s each on 16 vCPUs (AMD EPYC).", "LAK ground state, with core levels and field gradients, in VASP (157 atoms): 603 s on 16 vCPUs (AMD EPYC).", "HSE06 ground state, with core levels and field gradients, in VASP (157 atoms): 2,972 s on 16 vCPUs (Intel Xeon)."]}